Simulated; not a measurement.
{"formula": "Ni2Pt6Ga", "space_group": "P4_2/mnm", "property": "magnetocrystalline anisotropy and orbital moments", "method": {"name": "r²SCAN with spin–orbit coupling, in the projected form, by second variation, summed by tetrahedra, without the spins' canting", "program": "dft", "known_error": "On 20 ferromagnetic metals in our tests, given their measured structures and orders, it had the measured easy direction for 16 and the anisotropy constant within a factor of two for 10, but another order can reverse its sign. r²SCAN has no unique form for spins that can tilt. On 60 random magnets with small cells, in the DFT code but with smearing, older PAW data and coarser k-meshes, the spin–orbit part in its multicollinear form, which we trust less, differed from the projected form's by a median of 21%, and had the other sign for 6."}, "notes": ["The anisotropy field is 2K/M, the magnetic hardness is √(K/μ₀M²), and the bound on the energy product is for a coercivity as large as that field.", "With so heavy an element, second variation can be a third off a self-consistent result.", "The anisotropy is for 0 K, and includes the dipolar energy. We haven't tested the orbital moments against measurements.", "An element's sites are numbered as they come in the structure.", "The remaining notes are on the crystal's structure and ground state.", "r²SCAN can give a metal moments that are too large, or that the real one lacks, and can choose the wrong order."], "structure": {"cell": {"a": 8.062, "c": 3.917}, "sites": [["Ni", "4f", 0.3199, 0.3199, 0], ["Pt", "4g", 0.3529, 0.6471, 0], ["Pt", "8i", 0.0085, 0.675, 0], ["Ga", "2a", 0, 0, 0]], "relaxed_in": "r²SCAN", "starting_structure": "a calculated one from the Alexandria database"}, "values": {"anisotropy_constant_MJ_per_m3": 0.71, "anisotropy_energy_meV_per_magnetic_atom": 0.28, "easy_axis": "c", "direction_is_clear_of_the_k_point_error": true, "anisotropy_field_T": 7.6, "magnetic_hardness_parameter": 4.05, "bound_on_the_energy_product_kJ_per_m3": 11, "spin_magnetisation_T": 0.23, "orbital_moments_μB": {"spins along c": {"Ni": 0.005, "Pt1": 0.041, "Pt2": 0.039}, "spins along [110]": {"Ni": 0.015, "Pt1": 0.021, "Pt2": 0.042}}}, "ground_state": {"method": "r²SCAN", "program": "dft", "energy_above_hull_meV_per_atom": 18, "magnetic_order": "ferromagnetic"}, "notes_on_the_results": {"notes": ["Spin–orbit coupling is added to the collinear state by second variation. In r²SCAN the spin moments within atomic spheres are Ni 0.94, Pt1 0.12, Pt2 0.16 μB.", "The easy axis is c. Spins at right angles to it, along [110], cost 0.282 meV per magnetic atom more, so K = 0.71 MJ/m³, to within about 0.07 from the k-points and how they are summed.", "In meV per magnetic atom, the energy along [110] less that along c is made of +0.327 from spin–orbit coupling in second variation with smearing, −0.045 from removing the smearing and +0.000 from the dipolar fields between the atoms (without a sample's shape). Half the change in each element's spin–orbit energy is Ni −0.371, Pt +0.794, Ga +0.000. That splits what two elements cause together equally between them, and would add up to the first part if second order were exact.", "Orbital moments are means over a site's atoms, projected on orthogonalised (Löwdin) atomic orbitals, in second variation, and positive where parallel to the atom's spin.", "The dipolar part is summed over the spin density of the run without spin–orbit coupling. It leaves out each atom's field on itself, taking an atom to be all the points that lie nearest to it.", "In its projected form, r²SCAN sees the spin density only along the direction that is being tested, so a tilt of the spins away from that direction has no exchange field. Symmetry lets the spins cant when they lie along some of these directions. The projected form leaves out the energy of that canting, which can exceed the whole anisotropy, and reverse its sign.", "The finest k-mesh has 6,750 points. The directions' energies are summed on it by tetrahedra, which have no smearing but converge more slowly with the k-mesh. The density, the spin and orbital moments and the elements' shares have a Gaussian smearing of 0.1 eV. The PAW data and the cutoff, of 627 eV, are the defaults of the DFT code."]}, "run_times": {"this_property": ["r²SCAN single point (18 atoms, 250 k-points, spin-polarised): 52 s on 8 vCPUs (Intel Xeon).", "NumPy and SciPy, dipolar sum over the spin density: 11 s on 8 vCPUs (Intel Xeon).", "r²SCAN single point with force-theorem magnetic anisotropy, continued from the converged state, 2 runs (18 atoms, 250 k-points, spin-polarised): 12 min (2,000-point k-mesh for the non-self-consistent bands) and 21 min (6,750-point k-mesh for the non-self-consistent bands) on 8 vCPUs (Intel Xeon).", "Together these used 4.5 vCPU-hours."]}}